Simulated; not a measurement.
{"formula": "TiTaGeC", "space_group": "P6_3mc", "property": "surface energy and work function", "of": {"face": "(0 0 0 1)", "terminations": ["Ge, with Ta at 2.09 Å beneath it as cut", "Ti, with C at 1.14 Å beneath it as cut"]}, "method": {"name": "r²SCAN on a slab", "program": "dft", "known_error": "In our r²SCAN tests, work functions were 0.2 eV too low on average and up to 0.7 (37 faces of 16 crystals), and five elements' mean surface energies within 21% of measurement; compounds' are untested."}, "notes": ["The surface stress is rough: in our test on one face of a metal, it went from 0.8 to 1.9 N/m with the mesh and the thickness.", "The cut breaks 35.7 Ti–Ge (2.71 Å) bonds per nm², for the two new faces together.", "The slab's two sides differ, so its energy and stress are their means, and any pair of numbers is in the order of the terminations.", "The slab is bare and stoichiometric. A learned potential (PET-OMat) chose its cut and starting positions, from which r²SCAN relaxed it, with its middle held. A reconstruction may have been missed, and no other thickness was tried.", "The values leave out spin–orbit coupling."], "values": {"mean_surface_energy_J_per_m2": 2.27, "work_function_eV": [5.49, 4.52], "mean_tensile_surface_stress_averaged_over_directions_N_per_m": 2.3, "outer_atoms_move_out_from_slab_middle_A": [{"Ge": 0.17}, {"Ti": -0.03}]}, "structure": {"cell": {"a": 3.117, "c": 12.985}, "sites": [["Ti", "2b", "1/3", "2/3", 0], ["Ta", "2b", "1/3", "2/3", 0.317], ["Ge", "2b", "1/3", "2/3", 0.6561], ["C", "2a", 0, 0, 0.4123]], "relaxed_in": "r²SCAN", "starting_structure": "a calculated one from the Open Quantum Materials Database", "slab": {"atoms": 8, "thickness_A": 13.0, "surface_cell": {"a": 3.12, "b": 3.12, "gamma": 120.0}}}, "ground_state": {"method": "r²SCAN", "program": "dft", "energy_above_hull_meV_per_atom": 2, "magnetic_order": "none"}, "run_times": {"this_property": ["The learned potential PET-OMat, first guess at the structure, which DFT may not use (8 atoms): 7 s on 4 vCPUs (Intel Xeon).", "The learned potential PET-OMat, screening and relaxations of candidate slabs, 3 runs (at most 112 atoms): from 42 s (1 face) to 3.1 min (13 faces) on 16 vCPUs (AMD EPYC), summing to 4.7 min.", "r²SCAN relaxation in a fixed cell (8 atoms, 144 k-points, cell with vacuum, 4 steps): 33 s on 4 vCPUs (Intel Xeon).", "r²SCAN relaxation in a fixed cell, 2 runs (32 atoms, 36 k-points, cell with vacuum, 6 steps): 56 to 71 s each on 16 vCPUs.", "r²SCAN single point, 4 runs (8 atoms): from 25 s (324 k-points, cell with vacuum) to 3.0 min (2,250 k-points) on 4 vCPUs (Intel Xeon), summing to 5.9 min.", "r²SCAN single point, 2 runs (32 atoms, 90 k-points, cell with vacuum): 44 s to 2.0 min each on 16 vCPUs (AMD EPYC).", "Together these used 3.0 vCPU-hours.", "These runs were for 3 cuts of its faces together."]}}